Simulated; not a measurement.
{"formula": "MnO(OH)", "space_group": "Pnma", "property": "Bader charges", "method": {"name": "r²SCAN+U (U = 1.7 eV on Mn), with Bader's analysis of the density", "program": "our DFT code", "known_error": "In our tests on over 100 crystals, our DFT code's and VASP's mean charges of an element differed by 0.01 e in the median, and by about 0.3 e at most, in perchlorates, where our DFT code's match a calculation with all the electrons."}, "notes": ["Sites are numbered by element in the order of the structure's list, and are given only where an element's atoms differ by 0.05 e or more.", "A Bader charge is not an oxidation state: in a salt it's usually smaller, and in an alloy it also counts how the atoms share the space.", "Our own script averages the atoms' charges, and gives any maximum of the density on a bond between two like atoms of a non-metal or metalloid to those atoms.", "The remaining notes are on the crystal's structure and ground state.", "In our tests on oxides, the gap in r²SCAN with a U missed measured ones by 0.5 eV on average, and was about as often too wide as too narrow.", "r²SCAN+U can choose the wrong magnetic order, or give one to a crystal that really has none."], "caution": "The crystal's structure or ground state is in some doubt; see the notes after the results.", "values": {"mean_charges_e": {"Mn": 1.84, "O": -1.24, "H": 0.64}, "charges_of_unlike_sites_e": {"O1": -1.21, "O2": -1.27}, "mean_basin_volumes_Å3": {"Mn": 8.1, "O": 12.9, "H": 1.4}}, "structure": {"cell": {"a": 10.763, "b": 2.882, "c": 4.565}, "sites": [["Mn", "4c", 0.1408, 0.25, 0.0531], ["O", "4c", 0.3132, 0.25, 0.8022], ["O", "4c", 0.4284, 0.25, 0.3075], ["H", "4c", 0.3934, 0.25, 0.1034]], "relaxed_in": "r²SCAN+U (U = 1.7 eV on Mn)", "starting_structure": "a measured one from the Crystallography Open Database"}, "ground_state": {"method": "r²SCAN+U", "program": "our DFT code", "energy_above_hull_meV_per_atom": 0, "magnetic_order": "antiferromagnetic"}, "notes_on_the_results": {"notes": ["The remaining notes are on the crystal's structure and ground state.", "In its magnetic order, a distortion strains the crystal by up to 0.4%, which is averaged out in the structure that is given."]}, "run_times": {"this_property": ["Our DFT code, r²SCAN+U single point with Bader charges (32 atoms, 144 k-points, spin-polarised): 34 s on 16 vCPUs (AMD EPYC)."]}}